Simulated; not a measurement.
{"formula": "C11H10BF2IN2", "space_group": "P-1", "property": "effective masses", "method": {"name": "r²SCAN+rVV10 without spin–orbit coupling or phonons, as the bare bands' conductivity masses, averaged over each edge's carriers at 300 K", "program": "The DFT code and BoltzTraP2 26.3.1"}, "notes": ["A carrier's mass is the harmonic mean over directions.", "The distance to the next band is the least at one k-point, among the states within 0.1 eV of the edge.", "A density-of-states mass gives the effective density of states at 300 K, and can lie under the conductivity mass where a band isn't parabolic.", "Coordinates of k are in the reciprocal axes of the conventional cell."], "caution": "The crystal's structure or ground state is in some doubt; see the notes after the results.", "values": {"electron_mass_mₑ": 12, "electron_masses_by_direction_mₑ": {"at 17° from a": 6.8, "at 13° from the normal to the ac plane": 16, "at 18° from the normal to the ab plane": 23}, "electron_density_of_states_mass_mₑ": 6.8, "effective_density_of_conduction_states_at_300_K_per_cm3": 4.4e+20, "conduction_bottom_at": "zone-boundary point k = (0, 0, 0.5)", "distance_to_the_next_conduction_band_eV": 0.03, "hole_mass_mₑ": 7.9, "hole_masses_by_direction_mₑ": {"at 13° from the normal to the ab plane": 3.5, "at 19° from the normal to the bc plane": 17, "at 3° from b": 28}, "hole_density_of_states_mass_mₑ": 8.6, "effective_density_of_valence_states_at_300_K_per_cm3": 6.3e+20, "valence_top_at": "zone-boundary point k = (0, 0.5, −0.5)", "distance_to_the_next_valence_band_eV": 0.01}, "structure": {"cell": {"a": 7.241, "b": 8.464, "c": 9.979, "alpha": 95.06, "beta": 93.26, "gamma": 113.36}, "sites": [["C", "2i", 0.0104, 0.1853, 0.3082], ["C", "2i", 0.021, 0.7294, 0.7993], ["C", "2i", 0.0642, 0.448, 0.2427], ["C", "2i", 0.149, 0.4674, 0.3762], ["C", "2i", 0.2597, 0.6172, 0.465], ["C", "2i", 0.3417, 0.6085, 0.59], ["C", "2i", 0.4193, 0.4821, 0.7561], ["C", "2i", 0.4239, 0.3427, 0.8342], ["C", "2i", 0.477, 0.0681, 0.3116], ["C", "2i", 0.4628, 0.7436, 0.693], ["C", "2i", 0.489, 0.3373, 0.2045], ["H", "2i", 0.0347, 0.9515, 0.6854], ["H", "2i", 0.0664, 0.5517, 0.1863], ["H", "2i", 0.2814, 0.7418, 0.4334], ["H", "2i", 0.279, 0.279, 0.8757], ["H", "2i", 0.3164, 0.0041, 0.3255], ["H", "2i", 0.3955, 0.2754, 0.111], ["H", "2i", 0.4473, 0.2428, 0.7697], ["H", "2i", 0.4366, 0.9581, 0.6066], ["H", "2i", 0.5035, 0.0092, 0.2166], ["H", "2i", 0.4563, 0.6047, 0.0827], ["B", "2i", 0.1752, 0.2708, 0.5568], ["N", "2i", 0.1129, 0.3048, 0.414], ["N", "2i", 0.3177, 0.4496, 0.6327], ["I", "2i", 0.1672, 0.8467, 0.9889], ["F", "2i", 0.0048, 0.1989, 0.6277], ["F", "2i", 0.2694, 0.1563, 0.5464]], "relaxed_in": "r²SCAN+rVV10", "starting_structure": "a measured one from the Crystallography Open Database"}, "ground_state": {"method": "r²SCAN+rVV10", "program": "dft", "energy_above_hull_meV_per_atom": 215, "magnetic_order": "none"}, "notes_on_the_results": {"notes": ["The remaining notes are on the crystal's structure and ground state.", "Its volume ends 5% smaller than in the measured structure from which it began. The calculation leaves out thermal and zero-point expansion.", "In our tests on crystals of molecules, so narrow a gap in r²SCAN+rVV10 was typically 25 to 40% narrower than HSE06's, which may itself be too narrow."], "on_the_method": {"known_error": "We have no test on crystals of molecules or on bands as narrow as its electrons' and holes', whose masses depend strongly on the functional, and whose real carriers often hop as small polarons."}}, "run_times": {"this_property": ["r²SCAN+rVV10 single point with band energies, 6 runs (54 atoms, 24 k-points): from 11 s (bands at 1 k-point) to 70 s (bands at 320 k-points) on 16 vCPUs, summing to 3.7 min.", "BoltzTraP2, band interpolation and Boltzmann transport (54 atoms, 4 bands, 417 irreducible k-points): 5 s on 4 vCPUs (Intel Xeon).", "Together these used 60 vCPU-minutes."]}}